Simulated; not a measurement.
{"formula": "BaSr5Te6", "space_group": "C2/m", "property": "Seebeck coefficient against doping and temperature", "of": {"carriers": "holes"}, "method": {"name": "Boltzmann equation at a constant relaxation time, on HSE06's bands with spin–orbit coupling, as our own script fitted them to its levels and r²SCAN's", "program": "The DFT code and BoltzTraP2 26.3.1", "known_error": "In our only tests with gaps over 1 eV in r²SCAN, on three oxides and TiCoSb, whose gaps reach 2.2 eV, it fell short of all 14 measured coefficients, typically by a third."}, "notes": ["BoltzTraP2 interpolated the bands from 385 k-points that symmetry leaves distinct, and misses further points near the edges by about 3 meV.", "Each mass is that of one parabolic band with as many holes and the same conductivity or Seebeck coefficient.", "The values without an axis are for grains of all orientations side by side. In so low a symmetry the axes are the conductivity's principal ones, which are found anew at each doping and temperature.", "While one sign of carrier conducts, the coefficient depends on how the relaxation time changes with energy, and not on its length. The second set of values has scattering in proportion to the density of states, which in doped crystals missed measurements by more, nearly always falling short, and sometimes had the wrong sign.", "The highest power factor is sought among the dopings of 10¹⁷ to 10²¹ per cm³ that give the coefficient the carriers' own sign, and leave the Fermi level within 0.5 eV of the gap.", "Doping only moves the Fermi level in the static crystal's bands, which is crude at 10²¹ per cm³. Phonon drag and polarons are left out, and whether the crystal can be so doped or so heated isn't calculated.", "The remaining notes are on the crystal's structure and ground state.", "The gap in r²SCAN+rVV10 is typically 20 to 30% too narrow, by our tests.", "With spin–orbit coupling a gap in r²SCAN+rVV10 is usually too narrow, so it needn't be nearer the real one than the gap without."], "structure": {"cell": {"a": 8.24, "b": 14.271, "c": 8.238, "beta": 109.49}, "sites": [["Ba", "2a", 0, 0, 0], ["Sr", "2d", 0, 0.5, 0.5], ["Sr", "4g", 0, 0.3328, 0], ["Sr", "4h", 0, 0.1651, 0.5], ["Te", "4i", 0.2562, 0, 0.746], ["Te", "8j", 0.2446, 0.3296, 0.7455]], "relaxed_in": "r²SCAN+rVV10", "starting_structure": "a calculated one from the Alexandria database"}, "values": {"net_doping_per_cm3": [1e+18, 1e+19, 1e+20, 1e+21], "seebeck_coefficient_microvolt_per_K": {"300 K": [460, 266, 104, 28], "600 K": [555, 358, 175, 55], "900 K": [612, 414, 224, 78]}, "seebeck_coefficient_with_scattering_by_density_of_states_microvolt_per_K": {"300 K": [402, 212, 66, 4], "600 K": [496, 301, 123, 11], "900 K": [550, 352, 164, 22]}, "seebeck_coefficient_by_axis_microvolt_per_K": {"best conducting": {"300 K": [460, 266, 104, 29], "600 K": [555, 358, 174, 55], "900 K": [613, 415, 226, 78]}, "second": {"300 K": [460, 266, 104, 27], "600 K": [555, 358, 174, 54], "900 K": [611, 414, 224, 79]}, "third": {"300 K": [459, 265, 104, 28], "600 K": [555, 359, 175, 54], "900 K": [611, 414, 223, 77]}}, "conductivity_over_relaxation_time_1e18_per_ohm_m_s": {"300 K": [0.054, 0.53, 5.0, 37], "600 K": [0.05, 0.49, 4.7, 36], "900 K": [0.046, 0.46, 4.4, 34]}, "conductivity_over_relaxation_time_by_axis_1e18_per_ohm_m_s": {"best conducting": {"300 K": [0.054, 0.54, 5.0, 38], "600 K": [0.05, 0.5, 4.8, 37], "900 K": [0.046, 0.46, 4.4, 35]}, "second": {"300 K": [0.054, 0.53, 5.0, 36], "600 K": [0.05, 0.49, 4.7, 35], "900 K": [0.046, 0.45, 4.4, 33]}, "third": {"300 K": [0.054, 0.53, 5.0, 36], "600 K": [0.049, 0.49, 4.7, 35], "900 K": [0.046, 0.45, 4.4, 33]}}, "fermi_level_below_the_valence_band_top_eV": {"300 K": [-0.07, -0.01, 0.09, 0.38], "600 K": [-0.2, -0.08, 0.07, 0.37], "900 K": [-0.36, -0.18, 0.02, 0.35]}, "conductivity_mass_in_electron_masses": {"300 K": [0.53, 0.53, 0.56, 0.77], "600 K": [0.57, 0.57, 0.59, 0.79], "900 K": [0.62, 0.62, 0.64, 0.84]}, "seebeck_mass_in_electron_masses": {"300 K": [0.77, 0.77, 0.81, 0.93], "600 K": [0.81, 0.81, 0.83, 0.93], "900 K": [0.83, 0.84, 0.85, 0.9]}, "highest_power_factor_over_relaxation_time_1e10_W_per_m_K2_s": {"300 K": 5.5, "600 K": 15, "900 K": 26}, "doping_at_that_power_factor_per_cm3": {"300 K": 7e+19, "600 K": 2e+20, "900 K": 3e+20}, "seebeck_coefficient_at_that_power_factor_microvolt_per_K": {"300 K": 128, "600 K": 138, "900 K": 146}, "gap_of_these_bands_eV": 2.11}, "ground_state": {"method": "r²SCAN+rVV10", "program": "dft", "energy_above_hull_meV_per_atom": 7, "magnetic_order": "none"}, "notes_on_the_results": {"notes": ["The bands are r²SCAN's, corrected by a fit to HSE06's own levels at 35 k-points. Near the edges the fit misses a point that is left out of it by about 4 meV, on average.", "The bands have a gap of 2.11 eV, against a gap of 1.82 eV in r²SCAN with spin–orbit coupling.", "Within 0.3 eV of their top, the valence bands have maxima at Γ (one valley, shared by 2 bands)."]}, "run_times": {"this_property": ["r²SCAN single point, 2 runs (12 atoms): 11 s (3×3×3 k-mesh) and 26 s (100 k-points) on 4 vCPUs (AMD EPYC).", "r²SCAN single point with band energies, 2 runs (12 atoms, 3×3×3 k-mesh): 10 s (bands at 75 k-points) and 17 s (bands at 72 k-points) on 16 vCPUs (AMD EPYC).", "r²SCAN+SOC single point with band energies, 7 runs (12 atoms, 3×3×3 k-mesh): from 11 s (bands at 5 k-points) to 80 s (bands at 88 k-points) on 16 vCPUs, summing to 6.5 min.", "Gaussian-process model of a hybrid's correction to the bands, 3 runs: 2 s each on 4 vCPUs (Intel Xeon), summing to 6 s.", "HSE06+SOC single point with band energies, 2 runs (12 atoms, 8 k-points, light settings): 64 s (bands at 12 k-points) and 2.0 min (bands at 18 k-points) on 32 vCPUs (AMD EPYC).", "BoltzTraP2, band interpolation and Boltzmann transport (12 atoms, 10 bands, 385 irreducible k-points): 4 s on 4 vCPUs (Intel Xeon).", "BoltzTraP2, band interpolation and search for valleys (12 atoms, 10 bands, 385 irreducible k-points): 3 s on 4 vCPUs (Intel Xeon).", "Together these used 3.5 vCPU-hours."]}}